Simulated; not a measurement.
{"formula": "C18H17ClO2S", "space_group": "P-1", "property": "effective masses", "method": {"name": "r²SCAN+rVV10 without spin–orbit coupling or phonons, as the bare bands' conductivity masses, averaged over each edge's carriers at 300 K", "program": "The DFT code and BoltzTraP2 26.3.1"}, "notes": ["A carrier's mass is the harmonic mean over directions.", "The distance to the next band is the least at one k-point, among the states within 0.1 eV of the edge.", "A density-of-states mass gives the effective density of states at 300 K, and can lie under the conductivity mass where a band isn't parabolic.", "Values are capped at 50 mₑ. A heavier mass is only rough, and the interpolation's noise can make it far too light.", "Coordinates of k are in the reciprocal axes of the conventional cell.", "The remaining notes are on the crystal's structure and ground state.", "In a crystal of molecules, the gap in r²SCAN+rVV10 was typically 35 to 45% narrower than by G₀W₀ in our tests."], "caution": "Some of these results are doubtful; see the notes after them.", "structure": {"cell": {"a": 7.288, "b": 7.879, "c": 14.255, "alpha": 105.66, "beta": 97.39, "gamma": 103.64}, "sites": [["C", "2i", 0.0105, 0.0888, 0.3721], ["C", "2i", 0.0082, 0.3281, 0.1109], ["C", "2i", 0.0602, 0.826, 0.8603], ["C", "2i", 0.0489, 0.0506, 0.137], ["C", "2i", 0.089, 0.3547, 0.5586], ["C", "2i", 0.0923, 0.0617, 0.717], ["C", "2i", 0.0983, 0.7653, 0.4765], ["C", "2i", 0.1271, 0.8949, 0.5684], ["C", "2i", 0.1336, 0.5029, 0.6565], ["C", "2i", 0.1819, 0.358, 0.0788], ["C", "2i", 0.1982, 0.2059, 0.4088], ["C", "2i", 0.2209, 0.0747, 0.1036], ["C", "2i", 0.231, 0.3357, 0.5023], ["C", "2i", 0.2541, 0.753, 0.4185], ["C", "2i", 0.2757, 0.1268, 0.7034], ["C", "2i", 0.285, 0.2299, 0.0751], ["C", "2i", 0.3577, 0.1969, 0.3527], ["C", "2i", 0.4431, 0.2807, 0.7635], ["H", "2i", 0.0714, 0.5713, 0.8856], ["H", "2i", 0.0432, 0.5953, 0.6546], ["H", "2i", 0.1028, 0.4455, 0.7165], ["H", "2i", 0.1956, 0.8488, 0.8353], ["H", "2i", 0.2107, 0.7625, 0.3442], ["H", "2i", 0.2353, 0.4794, 0.0575], ["H", "2i", 0.2841, 0.5848, 0.6757], ["H", "2i", 0.2839, 0.6198, 0.4079], ["H", "2i", 0.3026, 0.9759, 0.1015], ["H", "2i", 0.3403, 0.0574, 0.3053], ["H", "2i", 0.3759, 0.4274, 0.5335], ["H", "2i", 0.3616, 0.2843, 0.3044], ["H", "2i", 0.3877, 0.8608, 0.4557], ["H", "2i", 0.4099, 0.3535, 0.8327], ["H", "2i", 0.4306, 0.7664, 0.2197], ["H", "2i", 0.497, 0.2441, 0.4042], ["H", "2i", 0.4822, 0.3767, 0.7215], ["O", "2i", 0.133, 0.7685, 0.1787], ["O", "2i", 0.2997, 0.0267, 0.6147], ["S", "2i", 0.0369, 0.1569, 0.8321], ["Cl", "2i", 0.4998, 0.7376, 0.9675]], "relaxed_in": "r²SCAN+rVV10", "starting_structure": "a measured one from the Crystallography Open Database"}, "values": {"electron_mass_mₑ": 25, "electron_masses_by_direction_mₑ": {"at 14° from [110]": 16, "at 11° from [1−10]": 24, "at 5° from the normal to the ab plane": "over 50"}, "electron_density_of_states_mass_mₑ": 15, "effective_density_of_conduction_states_at_300_K_per_cm3": 1.5e+21, "conduction_bottom_at": "near k = (0.17, −0.3, 0.33)", "distance_to_the_next_conduction_band_eV": 0.0, "hole_mass_mₑ": 13, "hole_masses_by_direction_mₑ": {"at 12° from [110]": 6.4, "at 17° from [1−10]": 12, "normal to the ab plane": "over 50"}, "hole_density_of_states_mass_mₑ": 10, "effective_density_of_valence_states_at_300_K_per_cm3": 8.4e+20, "valence_top_at": "near k = (0.33, 0.35, −0.24)", "distance_to_the_next_valence_band_eV": 0.24}, "ground_state": {"method": "r²SCAN+rVV10", "program": "dft", "energy_above_hull_meV_per_atom": 189, "magnetic_order": "none"}, "notes_on_the_results": {"notes": ["Electrons, whose edge lies at a point near k = (0.17, −0.3, 0.33): 16.1 mₑ at 14° from [110], 23.5 at 11° from [1−10] and 73 at 5° from the normal to the ab plane, with a harmonic mean of 25.4. Their density-of-states mass, with all bands and valleys, is 15.0 mₑ. At the edge's own wavevector, the next band lies 0.07 eV higher. Among the states within 0.1 eV of the edge, that vertical distance falls to zero.", "Holes, whose edge lies at a point near k = (0.33, 0.35, −0.24): 6.43 mₑ at 12° from [110], 12.2 at 17° from [1−10] and 870 normal to the ab plane, with a harmonic mean of 12.6. Their density-of-states mass, with all bands and valleys, is 10.4 mₑ. At the edge's own wavevector, the next band lies 0.31 eV lower. Among the states within 0.1 eV of the edge, that vertical distance falls to about 0.24 eV.", "HSE06 puts the conduction bottom near k = (0.13, 0.07, −0.27), so the electrons' masses may differ from these."], "on_the_method": {"known_error": "We have no test on crystals of molecules or on bands as narrow as its electrons' and holes', whose masses depend strongly on the functional, and whose real carriers often hop as small polarons."}}, "run_times": {"this_property": ["r²SCAN+rVV10 single point with band energies, 5 runs (78 atoms, 18 k-points): from 8 s (bands at 2 k-points) to 3.1 min (bands at 320 k-points) on 16 vCPUs, summing to 8.1 min.", "BoltzTraP2, band interpolation and Boltzmann transport (78 atoms, 9 bands, 305 irreducible k-points): 3 s on 4 vCPUs (Intel Xeon).", "Together these used 2.2 vCPU-hours."]}}